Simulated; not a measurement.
{"formula": "Ni5Ir", "space_group": "P-62m", "property": "Raman spectrum", "method": {"name": "harmonic modes at Γ, from force constants by displacements in r²SCAN", "program": "The DFT code, with our own scripts for the modes and their symmetries", "known_error": "In our tests on 8 metals, half of 23 measured Raman lines were met within 2.1%, but three were 13 to 15% off."}, "notes": ["The lines' areas aren't calculated.", "Scattering by magnons is left out.", "The k-points can move a metal's low modes far: in our tests a denser mesh raised one by half in one metal, and made a large imaginary one real in another.", "The values leave out spin–orbit coupling.", "The remaining notes are on the crystal's structure and ground state.", "The magnetic orders were compared without spin–orbit coupling, which is strong on Ir, and can change which is lowest.", "r²SCAN can give a metal moments that are too large, or that the real one lacks, and can choose the wrong order."], "caution": "Some of these results are doubtful; see the notes after them.", "values": {"lines_allowed_by_symmetry": 6, "strongest_line_cm-1": null, "strongest_line_percent_of_area": null, "strongest_line_efficiency_1e-9_per_cm_per_sr": null, "total_efficiency_1e-9_per_cm_per_sr": null, "lines": [{"frequency_cm-1": 128, "symmetry": "E′", "kinetic_energy_and_motion": "Ni 77%, Ir 23%"}, {"frequency_cm-1": 191, "symmetry": "E′", "kinetic_energy_and_motion": "Ni 78%, Ir 22%"}, {"frequency_cm-1": 207, "symmetry": "A1′", "kinetic_energy_and_motion": "Ni 100%"}, {"frequency_cm-1": 215, "symmetry": "E″", "kinetic_energy_and_motion": "Ni 100%"}, {"frequency_cm-1": 225, "symmetry": "E′", "kinetic_energy_and_motion": "Ni 86%"}, {"frequency_cm-1": 257, "symmetry": "E′", "kinetic_energy_and_motion": "Ni 99%"}], "optical_modes_by_where_symmetry_allows_them": {"Raman": "A1′ + E″", "infrared": "2A2″", "Raman and infrared": "4E′", "neither Raman nor infrared": "A1″ + A2′"}}, "structure": {"cell": {"a": 4.356, "c": 4.116}, "sites": [["Ni", "2c", "1/3", "2/3", 0], ["Ni", "3g", 0.3398, 0, 0.5], ["Ir", "1a", 0, 0, 0]], "relaxed_in": "r²SCAN", "starting_structure": "a calculated one from the Alexandria database"}, "ground_state": {"method": "r²SCAN", "program": "dft", "energy_above_hull_meV_per_atom": 27, "magnetic_order": "ferromagnetic"}, "notes_on_the_results": {"notes": ["In r²SCAN the crystal has no gap, so any laser would be in resonance.", "A separate calculation of its harmonic spectrum, by frozen waves, found no imaginary mode at its own wavevectors.", "The remaining notes are on the crystal's structure and ground state.", "Another structure of this formula, one from Alexandria in space group C2/m, lies 13 meV per atom below the crystal."]}, "run_times": {"this_property": ["r²SCAN finite-difference Γ-point phonons with their ground state (6 atoms, 12×12×12 k-mesh, spin-polarised): 12 min on 16 vCPUs (Intel Xeon)."]}}